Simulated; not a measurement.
{"formula": "Na3NpO4(OH)2", "space_group": "Fdd2", "property": "Raman spectrum", "method": {"name": "harmonic modes at Γ, from force constants, Born charges and Raman tensors by perturbation theory in r²SCAN, with Placzek's formula for a powder's areas at 532 nm and 300 K, off resonance", "program": "The DFT code, with our own scripts for the modes, their symmetries and their areas", "known_error": "In our tests on 40 insulators, half of 110 measured Raman lines were met within 1.4%, and nine in ten within 7%; the line of largest area was the one that is measured strongest in 8 of 10 crystals (whose spectra we took from memory), and no efficiency was set against a measured one."}, "notes": ["Strongest means of largest area. Widths aren't calculated, and a narrow line may stand taller.", "Only a few kinds of bond are examined in naming a mode's motion, so it may also stretch others.", "Polar modes are given at their transverse frequencies, with only the Raman area that is scattered within about 15 cm⁻¹ of those. Their longitudinal and oblique waves scatter at other frequencies, and are left out of the lines, the total and the shares.", "The vibrations are calculated without spin–orbit coupling, which can shift them with such heavy atoms.", "We haven't tested the vibrations of any compound of Np, Pu, Am or Cm against measurement.", "Stability away from Γ wasn't calculated.", "The remaining notes are on the crystal's structure and ground state.", "Where empty 5f levels set the gap, that in r²SCAN can be far narrower than a hybrid functional's, and we haven't tested it against measurement.", "With spin–orbit coupling a gap in r²SCAN is usually too narrow, so it needn't be nearer the real one than the gap without."], "caution": "Some of these results are doubtful; see the notes after them.", "values": {"lines_allowed_by_symmetry": 69, "strongest_line_cm-1": 737, "strongest_line_percent_of_area": 32, "strongest_line_efficiency_1e-9_per_cm_per_sr": 310, "total_efficiency_1e-9_per_cm_per_sr": 970, "lines": [{"frequency_cm-1": 29, "symmetry": "B2", "area_percent_of_strongest": null, "kinetic_energy_and_motion": "Np 57%, O 25%, Na 18%"}, {"frequency_cm-1": 39, "symmetry": "A2", "area_percent_of_strongest": null, "kinetic_energy_and_motion": "Np 62%, O 24%"}, {"frequency_cm-1": 64, "symmetry": "B1", "area_percent_of_strongest": "<1", "kinetic_energy_and_motion": "Na 50%, O 46%"}, {"frequency_cm-1": 82, "symmetry": "B1", "area_percent_of_strongest": "<1", "kinetic_energy_and_motion": "Np 65%, O 27%"}, {"frequency_cm-1": 84, "symmetry": "B2", "area_percent_of_strongest": "<1", "kinetic_energy_and_motion": "O 50%, Na 45%"}, {"frequency_cm-1": 96, "symmetry": "A1", "area_percent_of_strongest": 1, "kinetic_energy_and_motion": "O 55%, Na 43%"}, {"frequency_cm-1": 130, "symmetry": "B1", "area_percent_of_strongest": "<1", "kinetic_energy_and_motion": "Na 67%, O 30%"}, {"frequency_cm-1": 135, "symmetry": "A2", "area_percent_of_strongest": "<1", "kinetic_energy_and_motion": "Na 64%, O 33%"}, {"frequency_cm-1": 135, "symmetry": "B2", "area_percent_of_strongest": 2, "kinetic_energy_and_motion": "Na 70%, O 16%"}, {"frequency_cm-1": 140, "symmetry": "B1", "area_percent_of_strongest": "<1", "kinetic_energy_and_motion": "Na 75%, O 19%"}, {"frequency_cm-1": 146, "symmetry": "A1", "area_percent_of_strongest": 1, "kinetic_energy_and_motion": "Na 76%, O 20%"}, {"frequency_cm-1": 158, "symmetry": "B2", "area_percent_of_strongest": "<1", "kinetic_energy_and_motion": "Na 79%"}, {"frequency_cm-1": 163, "symmetry": "A2", "area_percent_of_strongest": "<1", "kinetic_energy_and_motion": "O 60%, Na 36%"}, {"frequency_cm-1": 169, "symmetry": "B1", "area_percent_of_strongest": "<1", "kinetic_energy_and_motion": "Na 59%, O 25%"}, {"frequency_cm-1": 171, "symmetry": "A1", "area_percent_of_strongest": "<1", "kinetic_energy_and_motion": "Na 46%, O 45%"}, {"frequency_cm-1": 186, "symmetry": "A2", "area_percent_of_strongest": "<1", "kinetic_energy_and_motion": "Na 74%, O 15%"}, {"frequency_cm-1": 192, "symmetry": "B2", "area_percent_of_strongest": "<1", "kinetic_energy_and_motion": "O 82%"}, {"frequency_cm-1": 205, "symmetry": "B1", "area_percent_of_strongest": 2, "kinetic_energy_and_motion": "O 66%, Na 27%"}, {"frequency_cm-1": 209, "symmetry": "A1", "area_percent_of_strongest": 2, "kinetic_energy_and_motion": "Na 91%"}, {"frequency_cm-1": 213, "symmetry": "A2", "area_percent_of_strongest": "<1", "kinetic_energy_and_motion": "Na 88%"}, {"frequency_cm-1": 215, "symmetry": "A1", "area_percent_of_strongest": 1, "kinetic_energy_and_motion": "Na 71%, O 22%"}, {"frequency_cm-1": 217, "symmetry": "B2", "area_percent_of_strongest": "<1", "kinetic_energy_and_motion": "Na 61%, O 27%"}, {"frequency_cm-1": 218, "symmetry": "B1", "area_percent_of_strongest": "<1", "kinetic_energy_and_motion": "Na 77%, O 18%"}, {"frequency_cm-1": 219, "symmetry": "A2", "area_percent_of_strongest": "<1", "kinetic_energy_and_motion": "O 73%, Na 26%"}, {"frequency_cm-1": 225, "symmetry": "B2", "area_percent_of_strongest": 9, "kinetic_energy_and_motion": "O 51%, Na 48%"}, {"frequency_cm-1": 234, "symmetry": "A2", "area_percent_of_strongest": "<1", "kinetic_energy_and_motion": "O 62%, Na 32%"}, {"frequency_cm-1": 236, "symmetry": "B2", "area_percent_of_strongest": 3, "kinetic_energy_and_motion": "Na 59%, O 32%"}, {"frequency_cm-1": 236, "symmetry": "A1", "area_percent_of_strongest": 10, "kinetic_energy_and_motion": "O 85%"}, {"frequency_cm-1": 241, "symmetry": "B1", "area_percent_of_strongest": "<1", "kinetic_energy_and_motion": "O 49%, Na 47%"}, {"frequency_cm-1": 249, "symmetry": "B2", "area_percent_of_strongest": "<1", "kinetic_energy_and_motion": "Na 49%, O 48%"}, {"frequency_cm-1": 258, "symmetry": "B1", "area_percent_of_strongest": 1, "kinetic_energy_and_motion": "O 70%, Na 27%"}, {"frequency_cm-1": 278, "symmetry": "A1", "area_percent_of_strongest": 3, "kinetic_energy_and_motion": "O 76%, Na 23%; shifts OH groups"}, {"frequency_cm-1": 280, "symmetry": "B1", "area_percent_of_strongest": 2, "kinetic_energy_and_motion": "O 75%, Na 23%"}, {"frequency_cm-1": 280, "symmetry": "A2", "area_percent_of_strongest": "<1", "kinetic_energy_and_motion": "O 71%, Na 27%; shifts OH groups"}, {"frequency_cm-1": 282, "symmetry": "B2", "area_percent_of_strongest": 5, "kinetic_energy_and_motion": "O 80%, Na 16%"}, {"frequency_cm-1": 305, "symmetry": "A1", "area_percent_of_strongest": 17, "kinetic_energy_and_motion": "O 91%"}, {"frequency_cm-1": 326, "symmetry": "A2", "area_percent_of_strongest": 2, "kinetic_energy_and_motion": "O 74%, Na 24%"}, {"frequency_cm-1": 329, "symmetry": "B1", "area_percent_of_strongest": 3, "kinetic_energy_and_motion": "O 87%"}, {"frequency_cm-1": 329, "symmetry": "B2", "area_percent_of_strongest": 1, "kinetic_energy_and_motion": "O 84%"}, {"frequency_cm-1": 335, "symmetry": "A2", "area_percent_of_strongest": "<1", "kinetic_energy_and_motion": "O 84%"}, {"frequency_cm-1": 335, "symmetry": "A1", "area_percent_of_strongest": 2, "kinetic_energy_and_motion": "O 86%"}, {"frequency_cm-1": 345, "symmetry": "B2", "area_percent_of_strongest": "<1", "kinetic_energy_and_motion": "O 82%"}, {"frequency_cm-1": 352, "symmetry": "B1", "area_percent_of_strongest": "<1", "kinetic_energy_and_motion": "O 81%"}, {"frequency_cm-1": 360, "symmetry": "A2", "area_percent_of_strongest": 2, "kinetic_energy_and_motion": "O 97%"}, {"frequency_cm-1": 362, "symmetry": "A1", "area_percent_of_strongest": "<1", "kinetic_energy_and_motion": "O 92%"}, {"frequency_cm-1": 379, "symmetry": "B2", "area_percent_of_strongest": "<1", "kinetic_energy_and_motion": "O 88%; shifts OH groups"}, {"frequency_cm-1": 391, "symmetry": "A1", "area_percent_of_strongest": 3, "kinetic_energy_and_motion": "O 93%"}, {"frequency_cm-1": 393, "symmetry": "A2", "area_percent_of_strongest": "<1", "kinetic_energy_and_motion": "O 92%; shifts OH groups"}, {"frequency_cm-1": 401, "symmetry": "B1", "area_percent_of_strongest": "<1", "kinetic_energy_and_motion": "O 85%; shifts OH groups"}, {"frequency_cm-1": 522, "symmetry": "B1", "area_percent_of_strongest": 27, "kinetic_energy_and_motion": "O 98%; stretches Np–O"}, {"frequency_cm-1": 539, "symmetry": "B2", "area_percent_of_strongest": 45, "kinetic_energy_and_motion": "O 98%; stretches Np–O"}, {"frequency_cm-1": 575, "symmetry": "B1", "area_percent_of_strongest": "<1", "kinetic_energy_and_motion": "H 97%; turns OH groups"}, {"frequency_cm-1": 580, "symmetry": "A1", "area_percent_of_strongest": 1, "kinetic_energy_and_motion": "H 96%; turns OH groups"}, {"frequency_cm-1": 662, "symmetry": "B2", "area_percent_of_strongest": "<1", "kinetic_energy_and_motion": "O 53%, H 38%; stretches Np–O"}, {"frequency_cm-1": 675, "symmetry": "A1", "area_percent_of_strongest": 2, "kinetic_energy_and_motion": "O 87%; stretches Np–O"}, {"frequency_cm-1": 683, "symmetry": "A2", "area_percent_of_strongest": "<1", "kinetic_energy_and_motion": "O 81%; stretches Np–O"}, {"frequency_cm-1": 698, "symmetry": "A2", "area_percent_of_strongest": "<1", "kinetic_energy_and_motion": "H 77%, O 22%; turns OH groups"}, {"frequency_cm-1": 719, "symmetry": "B2", "area_percent_of_strongest": 2, "kinetic_energy_and_motion": "H 58%, O 38%; turns OH groups"}, {"frequency_cm-1": 737, "symmetry": "A1", "area_percent_of_strongest": 100, "kinetic_energy_and_motion": "O 100%; stretches Np–O"}, {"frequency_cm-1": 746, "symmetry": "A2", "area_percent_of_strongest": "<1", "kinetic_energy_and_motion": "O 86%; stretches Np–O"}, {"frequency_cm-1": 750, "symmetry": "B1", "area_percent_of_strongest": 3, "kinetic_energy_and_motion": "O 86%; stretches Np–O"}, {"frequency_cm-1": 823, "symmetry": "A1", "area_percent_of_strongest": 3, "kinetic_energy_and_motion": "H 94%; turns OH groups"}, {"frequency_cm-1": 828, "symmetry": "B2", "area_percent_of_strongest": "<1", "kinetic_energy_and_motion": "H 93%; turns OH groups"}, {"frequency_cm-1": 830, "symmetry": "A2", "area_percent_of_strongest": "<1", "kinetic_energy_and_motion": "H 90%; turns OH groups"}, {"frequency_cm-1": 830, "symmetry": "B1", "area_percent_of_strongest": "<1", "kinetic_energy_and_motion": "H 92%; turns OH groups"}, {"frequency_cm-1": 3642, "symmetry": "A1", "area_percent_of_strongest": 31, "kinetic_energy_and_motion": "H 94%; stretches O–H"}, {"frequency_cm-1": 3643, "symmetry": "B1", "area_percent_of_strongest": 4, "kinetic_energy_and_motion": "H 94%; stretches O–H"}, {"frequency_cm-1": 3645, "symmetry": "B2", "area_percent_of_strongest": 12, "kinetic_energy_and_motion": "H 94%; stretches O–H"}, {"frequency_cm-1": 3665, "symmetry": "A2", "area_percent_of_strongest": "<1", "kinetic_energy_and_motion": "H 94%; stretches O–H"}], "optical_modes_by_where_symmetry_allows_them": {"Raman": "17A2", "Raman and infrared": "16A1 + 18B1 + 18B2"}, "mean_electronic_permittivity": 2.87}, "structure": {"cell": {"a": 5.927, "b": 20.072, "c": 10.211}, "sites": [["Na", "8a", 0, 0, 0], ["Na", "16b", 0.0042, 0.0911, 0.3422], ["Np", "8a", 0, 0, 0.6656], ["O", "16b", 0.0579, 0.3205, 0.402], ["O", "16b", 0.1054, 0.3027, 0.7851], ["O", "16b", 0.1094, 0.3022, 0.0482], ["H", "16b", 0.0065, 0.3624, 0.3651]], "relaxed_in": "r²SCAN", "starting_structure": "a measured one from the Crystallography Open Database"}, "ground_state": {"method": "r²SCAN", "program": "dft", "energy_above_hull_meV_per_atom": 5, "magnetic_order": "none"}, "notes_on_the_results": {"notes": ["Its lines under 50 cm⁻¹ aren't counted among the strongest, in the shares or in the efficiencies. They lie close to the laser's own line, and their areas go nearly as the inverse square of an unsure frequency. As calculated, and in percent of the strongest line above 50 cm⁻¹, those areas are 8 at 29 and under 1 at 39 cm⁻¹.", "In the vibration at 737 cm⁻¹, with the largest move of an atom taken as 0.1 Å, the first-order changes of length include +0.08 to +0.10 Å for Np–O (1.90 Å long) and −0.07 to 0.00 Å for Na–O (2.27 to 2.46 Å long, and changing most at 2.27).", "For the three strongest lines above 50 cm⁻¹, the sites with at least 15% of the kinetic energy are: O2 (59%) and O3 (36%) in the A1 line at 737 cm⁻¹; O3 (51%) and O2 (46%) in the B2 line at 539 cm⁻¹; H (94%) in the A1 line at 3642 cm⁻¹. An element's sites are numbered in the structure's order.", "With a least direct gap of only 1.73 eV in r²SCAN, the Raman strengths are rough, and in our test a gap of 1.2 eV gave ZnO the wrong strongest line. They grow fast as a gap narrows, so any error in the gap shows in them, and a laser of 2.33 eV that is near the real gap, or above it, gives other strengths, by resonance."]}, "run_times": {"this_property": ["r²SCAN DFPT Γ-point phonons, permittivity and Born charges with their ground state (24 atoms, 48 k-points, 96-point k-mesh for the field's response in a reduced basis): 11 min on 16 vCPUs (AMD EPYC).", "r²SCAN DFPT Raman tensors and χ⁽²⁾ with their ground state (24 atoms, 4×4×4 k-mesh, 4×4×4 k-mesh for the field's response in a reduced basis): 35 min on 16 vCPUs (Intel Xeon).", "Together these used 12 vCPU-hours."]}}